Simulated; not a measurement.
{"formula": "Si", "space_group": "Fd-3m", "property": "a dopant's or impurity's charge states, levels and formation energy", "of": {"defect": "interstitial Zn"}, "series": ["Guests between the atoms in Si (Fd-3m)", "Zn between the atoms in different crystals"], "results": {"r²SCAN": {"method": {"name": "r²SCAN supercell at one k-point, searched from several starting structures in PBEsol, corrected for its size, and set against HSE06's band edges, with the energies of the states that are stable or nearly so from a larger supercell of 128 atoms at four k-points", "program": "VASP 6.6.1 for the supercells and the alignment of the band edges, and our DFT code for the host's permittivities, gap in HSE06 and competing phases, with our own scripts for the search, the relaxations and the size correction", "known_error": "As it's run here, against 10 measured levels of interstitials (all in Si or Ge), this method was 0.08 eV off on average, or 7% of the gap (18% at worst), where guessing mid-gap is 27% off. Any that it didn't find in the gap (2) count as at its edge. That passed our mark. The tests of the method as it's run here weren't blind: the calculation, and our rules for which values count, were refined after results on those cases had been seen, though nothing was fitted to them. Formation energies were checked only for 8 interstitial 3d metals in Si, and were 0.43 eV (16%) from measured ones on average, and mostly too low.", "formation_energies": "They are VASP's, all lowered by 0.02 eV, which is our DFT code's difference from it on single points at a charge of +1, each with its own elements. That is because VASP's PAW files here are lighter."}, "values": {"host_band_gap_in_HSE06_eV": 1.14, "stable_charges": [2, 1, 0], "further_charges_may_be_stable": true, "transition_levels": [{"charges": "+2/+1", "above_valence_band_eV": 0.27, "below_conduction_band_eV": 0.87}, {"charges": "+1/0", "above_valence_band_eV": 0.77, "below_conduction_band_eV": 0.37}], "formation_energy_with_fermi_level_at_valence_band_top_eV": {"+2": 1.58, "+1": 1.85, "0": 2.62}, "formation_energy_with_fermi_level_in_mid_gap_eV": 2.42, "growth_for_these_energies": {"favours_the_defect": "most", "chemical_potentials_from_elements_at_0_K_eV": {"Zn": 0.0}, "in_equilibrium_with": ["elemental Zn"]}, "unpaired_electrons": {"+2": 0, "+1": 1, "0": 0}}, "bader_charges": {"method": "Bader's partition of r²SCAN's density in our DFT code, on VASP's structures and spins, in units of e. They are usually much smaller than formal charges.", "doubt": "For this defect, or for many in silicon, our DFT code warned of the partition, or left some electrons in basins without a nucleus. So all these charges may be far off.", "by_the_cell's_charge": {"+2": {"guest": 0.58, "nearest_neighbours": [{"element": "Si", "count": 10, "mean_charge": -0.16, "in_the_perfect_crystal": 0.0}]}, "+1": {"guest": 0.36, "nearest_neighbours": [{"element": "Si", "count": 10, "mean_charge": -0.11, "in_the_perfect_crystal": 0.0}]}, "0": {"guest": 0.16, "nearest_neighbours": [{"element": "Si", "count": 10, "mean_charge": -0.07, "in_the_perfect_crystal": 0.0}]}}}, "second_code": {"method": "Our DFT code repeated the stable states in r²SCAN as single points on VASP's structures and spins, with its own PAW files and its own energies of the elements. It then searched each for a lower electronic state, with the spin free and the atoms held. The structures, the band edges, any change in a larger supercell and any hydrogen-like estimate are taken from the first calculation, so those aren't checked.", "levels_above_valence_band": {"(+2/+1)": {"VASP_eV": 0.27, "dft_eV": 0.27, "difference_as_percent_of_the_gap": -0.1}, "(+1/0)": {"VASP_eV": 0.77, "dft_eV": 0.79, "difference_as_percent_of_the_gap": 1.4}}, "formation_energy_from_the_elements_in_mid_gap": {"VASP_eV": 2.44, "dft_eV": 2.42, "difference_as_percent": -0.8}, "search_by_charge": {"+2": "It found no state more than 0.05 eV lower.", "+1": "It found no state more than 0.05 eV lower.", "0": "It found no state more than 0.05 eV lower."}}, "g0w0": {"method": "Our DFT code ran G₀W₀ from r²SCAN, without spin–orbit coupling, on the host's own cell, with a k-mesh of 5×5×5, and on the defect's closed shells, with the supercell's 54 sites and one k-point. A closed shell's quasiparticle gives the level with the atoms held, and our own code corrects that for the cell's size, taking its charge as a point. VASP's energy of the relaxation that follows is added where an electron leaves, and subtracted where one arrives. A level that takes several electrons at once is the mean of its steps. These levels weren't converged in the cell's size or checked against measurements, and a d or f level can depend strongly on the functional from which G₀W₀ starts.", "host's_gap_eV": 1.29, "levels": {"(+2/+1)": {"r²SCAN's_level_as_percent_of_HSE06's_gap": 24, "G₀W₀'s_level_above_its_valence_band_eV": 0.36, "as_percent_of_its_gap": 28, "steps": [{"from_charge": 2, "to_charge": 1, "G₀W₀'s_level_with_the_atoms_held_eV": 0.35, "r²SCAN's_relaxation_energy_eV": 0.03, "change_in_a_larger_supercell_eV": 0.04}]}}}}, "HSE06": {"method": {"name": "HSE06 supercell at one k-point, with the atoms relaxed from where r²SCAN left them after a search in PBEsol, and corrected for its size, with r²SCAN's changes of energy in a larger supercell of 128 atoms at four k-points", "program": "Our DFT code, after the semilocal runs in VASP 6.6.1, with our own scripts for the search, the relaxations and the size correction", "known_error": "As it's run here, against 9 measured levels of interstitials (all in Si or Ge), this method was 0.13 eV off on average, or 12% of the gap (28% at worst), where guessing mid-gap is 26% off. Any that it didn't find in the gap (2) count as at its edge. That missed our pass mark, since it lacked over a fifth of the levels. It gave no value for 1 more. The tests of the method as it's run here weren't blind: the calculation, and our rules for which values count, were refined after results on those cases had been seen, though nothing was fitted to them."}, "values": {"host_band_gap_eV": 1.14, "stable_charges": [2, 1, 0], "further_charges_may_be_stable": true, "transition_levels": [{"charges": "+2/+1", "above_valence_band_eV": 0.32, "below_conduction_band_eV": 0.82}, {"charges": "+1/0", "above_valence_band_eV": 0.72, "below_conduction_band_eV": 0.42, "doubt": "One of its states may have a widely spread carrier, so it is less sure"}]}}, "DD-RSH-CAM": {"method": {"name": "DD-RSH-CAM supercell at one k-point, with the atoms relaxed from where r²SCAN left them after a search in PBEsol, and corrected for its size, with r²SCAN's changes of energy in a larger supercell of 128 atoms at four k-points", "program": "Our DFT code, after the semilocal runs in VASP 6.6.1, with our own scripts for the search, the relaxations and the size correction", "known_error": "As it's run here, against 9 measured levels of interstitials (all in Si or Ge), this method was 0.23 eV off on average, or 20% of the gap (54% at worst), and mostly too high, where guessing mid-gap is 26% off. Any that it didn't find in the gap (2) count as at its edge. That missed our pass mark, since it lacked over a fifth of the levels. It gave no value for 1 more. The tests of the method as it's run here weren't blind: the calculation, and our rules for which values count, were refined after results on those cases had been seen, though nothing was fitted to them."}, "values": {"host_band_gap_eV": 1.09, "stable_charges": [2, 1, 0], "further_charges_may_be_stable": true, "transition_levels": [{"charges": "+2/+1", "above_valence_band_eV": 0.32, "below_conduction_band_eV": 0.76}, {"charges": "+1/0", "above_valence_band_eV": 0.7, "below_conduction_band_eV": 0.39, "doubt": "One of its states may have a widely spread carrier, so it is less sure"}]}}}, "formation_energy_from_the_elements_in_mid_gap": {"about": "The guest comes from its element at 0 K, and any atom that it replaces returns to its own, so no compound limits their chemical potentials. The Fermi level is in the middle of HSE06's gap, and each method has its own lowest charge there. The elements have r²SCAN's structures and magnetic orders in each method, but for weak moments and moves worth under 0.05 eV, and any change that r²SCAN found in a larger supercell is added in each. Unless it's noted otherwise, the r²SCAN and rev-vdW-DF2 values are VASP's, shifted by our DFT code's difference from it on single points in r²SCAN. The HSE06 value comes from the same code and supercells as its levels, with no dispersion forces. The rev-vdW-DF2 value comes from single points in VASP on r²SCAN's structures and spins, at each charge within 0.5 eV of the lowest in r²SCAN. HSE06's and rev-vdW-DF2's formation energies haven't been checked against measurements.", "r²SCAN": {"program": "VASP, shifted towards our DFT code", "charge": 1, "energy_eV": 2.42}, "HSE06": {"program": "our DFT code", "charge": 1, "energy_eV": 2.54, "by_charge_with_fermi_level_at_valence_band_top_eV": {"+2": 1.64, "+1": 1.97, "0": 2.69}}, "rev-vdW-DF2": {"program": "VASP, shifted towards our DFT code", "charge": 1, "energy_eV": 2.39}, "agreement": {"on_the_sign": "they agree", "spread_eV": 0.15, "spread_as_percent_of_the_mean_size": 6}}, "explaining_quantities": {"about": "These are for the first supercell, and the charges that came out stable, except those whose energy is only an estimate. Each functional relaxes from the last one's structure, and stops once it's predicted to gain under 8 meV more (16 in r²SCAN, after its first step), so distances may be a few hundredths of an Å off its own minimum, or still the last one's. One k-point can split bonds that should be equal, by as much as 6% for a soft centre in a narrow gap, and so a splitting of that size doesn't show a real distortion. A guest's move off its site may be false too. Orbitals are Kohn–Sham ones at the supercell's one k-point, which misses the band edges, and count from that functional's own valence-band top with no correction for the cell's charge, so they aren't transition levels. The nearest atoms needn't all be bonded.", "host_band_edges_on_r²SCAN's_structure_with_the_mean_potentials_aligned": {"r²SCAN": {"valence_band_top_eV": 0.0, "conduction_band_bottom_eV": 0.79}, "HSE06": {"valence_band_top_eV": -0.26, "conduction_band_bottom_eV": 0.88}}, "host_static_permittivity_in_r²SCAN_principal_values": [11.7, 11.7, 11.7], "r²SCAN": {"moments_and_shares": "within VASP's atomic spheres", "by_charge": {"+2": {"no_atom_moved_in_this_functional": true, "nearest_atoms_Å": {"Si": [2.45, 2.46, 2.46, 2.47, 2.74, 2.74, 2.75, 2.78, 2.78, 2.79]}, "largest_move_of_a_host_atom_Å": 0.13, "the_cell's_moment_μB": 0, "highest_filled_orbital": {"eV": -0.25, "percent_on_the_guest": 0}, "lowest_empty_orbital": {"eV": 0.39, "percent_on_the_guest": 35}}, "+1": {"no_atom_moved_in_this_functional": true, "nearest_atoms_Å": {"Si": [2.45, 2.45, 2.46, 2.46, 2.73, 2.75, 2.75, 2.76, 2.76, 2.76]}, "largest_move_of_a_host_atom_Å": 0.11, "the_cell's_moment_μB": 1, "moment_on_the_guest_μB": 0.16, "highest_filled_orbital": {"eV": 0.37, "percent_on_the_guest": 35}, "lowest_empty_orbital": {"eV": 0.6, "percent_on_the_guest": 35}}, "0": {"no_atom_moved_in_this_functional": true, "nearest_atoms_Å": {"Si": [2.44, 2.45, 2.45, 2.46, 2.69, 2.73, 2.74, 2.75, 2.76, 2.78]}, "largest_move_of_a_host_atom_Å": 0.12, "the_cell's_moment_μB": 0, "highest_filled_orbital": {"eV": 0.55, "percent_on_the_guest": 34}, "lowest_empty_orbital": {"eV": 1.17, "percent_on_the_guest": 6}}}}, "HSE06": {"moments_and_shares": "Hirshfeld's and Voronoi's, in our DFT code", "by_charge": {"+2": {"no_atom_moved_in_this_functional": true, "nearest_atoms_Å": {"Si": [2.45, 2.46, 2.46, 2.47, 2.74, 2.74, 2.75, 2.78, 2.78, 2.79]}, "largest_move_of_a_host_atom_Å": 0.13, "the_cell's_moment_μB": 0, "highest_filled_orbital": {"eV": -0.33, "percent_on_the_guest": 0}, "lowest_empty_orbital": {"eV": 0.83, "percent_on_the_guest": 17}}, "+1": {"no_atom_moved_in_this_functional": true, "nearest_atoms_Å": {"Si": [2.45, 2.45, 2.46, 2.46, 2.73, 2.75, 2.75, 2.76, 2.76, 2.76]}, "largest_move_of_a_host_atom_Å": 0.11, "the_cell's_moment_μB": 1, "moment_on_the_guest_μB": 0.17, "highest_filled_orbital": {"eV": 0.54, "percent_on_the_guest": 17}, "lowest_empty_orbital": {"eV": 1.03, "percent_on_the_guest": 16}}, "0": {"no_atom_moved_in_this_functional": true, "nearest_atoms_Å": {"Si": [2.44, 2.45, 2.45, 2.46, 2.69, 2.73, 2.74, 2.75, 2.76, 2.78]}, "largest_move_of_a_host_atom_Å": 0.12, "the_cell's_moment_μB": 0, "highest_filled_orbital": {"eV": 0.72, "percent_on_the_guest": 16}, "lowest_empty_orbital": {"eV": 1.55, "percent_on_the_guest": 2}}}}, "DD-RSH-CAM": {"moments_and_shares": "Hirshfeld's and Voronoi's, in our DFT code", "by_charge": {"+2": {"nearest_atoms_Å": {"Si": [2.46, 2.47, 2.47, 2.48, 2.74, 2.75, 2.76, 2.78, 2.78]}, "largest_move_of_a_host_atom_Å": 0.14, "the_cell's_moment_μB": 0, "highest_filled_orbital": {"eV": -0.31, "percent_on_the_guest": 0}, "lowest_empty_orbital": {"eV": 0.85, "percent_on_the_guest": 16}}, "+1": {"nearest_atoms_Å": {"Si": [2.46, 2.47, 2.47, 2.47, 2.74, 2.75, 2.75, 2.76, 2.77, 2.77]}, "largest_move_of_a_host_atom_Å": 0.12, "the_cell's_moment_μB": 1, "moment_on_the_guest_μB": 0.15, "highest_filled_orbital": {"eV": 0.51, "percent_on_the_guest": 16}, "lowest_empty_orbital": {"eV": 1.04, "percent_on_the_guest": 15}}, "0": {"nearest_atoms_Å": {"Si": [2.45, 2.46, 2.46, 2.47, 2.7, 2.74, 2.75, 2.75, 2.77, 2.79]}, "largest_move_of_a_host_atom_Å": 0.12, "the_cell's_moment_μB": 0, "highest_filled_orbital": {"eV": 0.68, "percent_on_the_guest": 14}, "lowest_empty_orbital": {"eV": 1.49, "percent_on_the_guest": 2}}}}}, "structure": {"host": {"relaxed_in": "r²SCAN", "relaxed_by": "our DFT code", "origin_choice": 2, "cell": {"a": 5.444}, "sites": [["Si", "8a", 0.125, 0.125, 0.125]], "starting_structure": "a measured one from the Crystallography Open Database"}, "defect_in_r²SCAN": {"supercell_vectors_Å": [[8.167, -8.167, 0.0], [8.167, 0.0, 8.167], [0.0, -8.167, 8.167]], "the_16_nearest_atoms_from_the_guest_by_charge_Å": {"+2": [["Si", -1.4, 1.4, 1.44], ["Si", 1.41, -1.41, 1.43], ["Si", -1.42, -1.45, -1.4], ["Si", 1.45, 1.42, -1.41], ["Si", 0.01, -0.01, -2.74], ["Si", 0.03, 2.74, 0.02], ["Si", -2.75, -0.03, 0.03], ["Si", 2.78, 0.0, 0.02], ["Si", 0.0, -2.78, 0.02], ["Si", 0.0, -0.01, 2.79], ["Si", -1.36, 1.36, -4.06], ["Si", -1.36, 4.07, -1.35], ["Si", -4.08, 1.36, -1.34], ["Si", 1.39, -1.39, -4.06], ["Si", 1.38, -4.1, -1.35], ["Si", 1.39, 4.08, 1.41]], "+1": [["Si", -1.41, 1.4, 1.44], ["Si", -1.42, -1.44, -1.39], ["Si", 1.44, 1.42, -1.4], ["Si", 1.41, -1.41, 1.43], ["Si", 0.01, -0.01, -2.73], ["Si", 0.01, 2.75, 0.02], ["Si", -2.75, -0.01, 0.02], ["Si", 0.0, -0.01, 2.76], ["Si", 2.76, -0.01, 0.02], ["Si", 0.0, -2.76, 0.02], ["Si", -1.36, 1.36, -4.06], ["Si", 1.38, -1.38, -4.06], ["Si", -1.36, 4.08, -1.35], ["Si", -4.08, 1.36, -1.34], ["Si", 1.38, 4.08, 1.4], ["Si", 4.1, -1.38, -1.35]], "0": [["Si", -1.41, 1.41, 1.41], ["Si", -1.4, -1.42, -1.42], ["Si", 1.43, -1.42, 1.4], ["Si", 1.43, 1.4, -1.42], ["Si", 0.01, -0.01, 2.69], ["Si", -2.73, 0.01, -0.03], ["Si", 0.0, 2.74, -0.02], ["Si", 0.03, -2.75, -0.03], ["Si", 2.76, -0.02, -0.03], ["Si", 0.01, -0.01, -2.78], ["Si", -1.34, -1.36, 4.06], ["Si", 1.37, 1.35, 4.06], ["Si", -4.07, -1.37, 1.34], ["Si", -1.35, -4.09, 1.34], ["Si", 1.38, 4.08, 1.34], ["Si", -4.08, 1.36, -1.39]]}}}, "notes": {"on all the methods": ["Charges from +2 to 0 were calculated, in a supercell of 54 atoms whose images lie 11.5 Å apart. There, at one mean-value k-point, away from Γ, VASP relaxed 25 defect structures with PBEsol, and then, with r²SCAN, the best at each charge that the defect held. A relaxation stops, often at its first step in the second functional, once it is predicted to gain under 4 meV more in the first or 8 meV in the second (16 after its first step), and that gain is counted. One that runs out of steps may have up to 50 meV left. The size correction (after Kumagai and Oba) uses a static permittivity of 11.7. Of the structures in PBEsol, 20 began from random places, at charges of +2, +1 and 0. Where PBEsol left other forms near the best there, the lowest few were relaxed in r²SCAN too. That stage found no clearly lower state that is counted.", "Only its likeliest places and some random ones were calculated, so a lower one may have been missed.", "A guest that takes a host atom's site, and leaves that atom between the others, can count as this defect too, but the search often misses such forms. The values aren't compared with those of the two as separate defects, which may cost less.", "Only the nearest neighbours are listed, so longer bonds may be left out.", "Every value leaves out spin–orbit coupling, which in r²SCAN narrows the host's gap by 0.02 eV (2%).", "The host was relaxed with its symmetry kept. On a coarser k-mesh that both codes took, VASP's gap with the supercell's PAW files differs from our DFT code's in HSE06 by +0.010 eV (+0.9%), and in DD-RSH-CAM by +0.034 eV (+3.1%).", "DD-RSH-CAM's share of exact exchange comes from the electronic permittivity in r²SCAN, and wasn't made self-consistent. Fitted to the screening in the random-phase approximation on r²SCAN's bands, its inverse range is 1.23 Å⁻¹.", "The search can still miss a lower structure. In 91 settled defects of a random sample, twelve further random starting structures at each charge that they held lowered the least energy at some Fermi level by over 0.1 eV in 11, in r²SCAN's first supercell. The median of those falls was 0.4 eV (17% of the gap), and the largest 1.9 eV. Counting unstable charges too, 27 of 424 states fell by over 0.1 eV. This record's values include no such further random structures.", "To scale any error here, 0.1 eV is 8.8% of this crystal's gap in HSE06. The tests and other runs of ours that the methods' notes cite mostly used earlier builds of the programs."], "on r²SCAN": ["Aligned by the mean electrostatic potential, HSE06's valence-band top lies 0.26 eV below r²SCAN's, and its conduction-band bottom 0.09 eV above r²SCAN's, whose gap is 0.79 eV with the supercell's settings. Unless it is said below, a deep level stays put while those edges move, so its depth changes by that edge's shift.", "With r²SCAN, VASP also relaxed the states that are stable or nearly so in a larger supercell, of 128 atoms whose images lie 15.4 Å apart, and corrected them likewise. That changed their energies by −0.04 eV at +2, 0.00 eV at +1 and −0.02 eV at 0. In that cell they and the perfect crystal were last relaxed with four k-points in place of one, which by itself changed their energies by up to 0.01 eV, except that a state with a trapped or a widely spread carrier kept one, and takes that change from a state without it. The results include those changes, while the structures and the relaxation that follows a capture are the first cell's. Any other charge takes the change of the nearest one that was repeated. Counting from the valence-band top, the first cell alone gave (+2/+1) at 0.23 eV; (+1/0) at 0.79 eV.", "Where one more hole or electron leaves the structure and the other spins much as they were, the number of such carriers that are taken to move with their band edge grows by at most one, and beyond the stable charges it doesn't fall. ", "At a charge of 0 the electron has a wide orbital made of the band's own states, so that electron's energy is counted from the conduction-band bottom, and moves with it from r²SCAN to HSE06.", "At a charge of +2, it has 10 Si at 2.45 to 2.79 Å. At a charge of +1, with one unpaired electron and 39% of the atoms' spin on one Zn, it has 10 Si at 2.45 to 2.76 Å. At a charge of 0, it has 10 Si at 2.44 to 2.78 Å.", "The following capture's numbers are only for information, and aren't settled, since a carrier has a wide orbital, which so small a cell confines. At a charge of 0 the defect can capture a hole from the valence-band top, which frees 0.77 eV. The atoms then move, by 0.7 amu^½ Å in mass-weighted distance, and give 0.04 eV to phonons, so the emission peaks at 0.73 eV. They relax too little within the cell for the phonons' energy to be told from noise, but by a classical estimate the band is 0.11 eV wide at half its height at 300 K. As it came, that energy is 41 meV, for a Huang–Rhys factor of 1.0, which is only for information. The two states' parabolas cross 3.4 eV up, which is the classical barrier to capture without light. Any error in HSE06's gap passes into these energies.", "No run was made at a negative charge, since the search stops where PBEsol shows no level of the defect's own for more electrons, so such a state isn't ruled out. That near the valence-band top, and at so high a charge, (+2/+1) may not lie in the gap at all, given the error of the correction for the cell's size.", "The chemical potentials rest on energies at 0 K in r²SCAN, by our DFT code, of the elements, the host and any competing phases, each relaxed within its symmetry and searched for lower magnetic states in small cells. Those phases were picked from lists of known and predicted crystals by earlier calculations and learned potentials' estimates, so one may have been missed. Unmeasured cells that seem to be only the host with a little of the guest weren't counted."], "on HSE06": ["Our DFT code then relaxed the perfect cell and three of the defect's structures in HSE06, on the same lattice. The perfect cell's atoms hardly moved. The valence-band top is the perfect cell's highest level, moved by HSE06's step from its k-point to the true top, and the gap of 1.1 eV is HSE06's by our DFT code.", "A carrier is widely spread in the hybrid. Such an electron's level is less sure.", "At each structure's end our DFT code searched for a lower electronic state, with the net spin free. The atoms were held in that search, so it can miss a state that is lower only once they have moved. For the states that count it found none more than 0.03 eV lower.", "With r²SCAN, VASP also relaxed the states that are stable or nearly so in a larger supercell, of 128 atoms whose images lie 15.4 Å apart, and corrected them likewise. That changed their energies by −0.04 eV at +2, 0.00 eV at +1 and −0.02 eV at 0. In that cell they and the perfect crystal were last relaxed with four k-points in place of one, which by itself changed their energies by up to 0.01 eV, except that a state with a trapped or a widely spread carrier kept one, and takes that change from a state without it. HSE06 wasn't run in that cell, and its energies at those charges are given the same changes. Any other charge takes the change of the nearest one that was repeated.", "As the Fermi level rises through the gap, the defect's charge goes from +2 to +1, then 0. (+2/+1) lies 0.32 eV above the valence-band top and 0.82 eV below the conduction-band bottom. (+1/0) lies 0.72 eV above the valence-band top and 0.42 eV below the conduction-band bottom. No negative state was found to be stable in the gap.", "Counting from the valence-band top, the study from r²SCAN's energies, in the same gap, has (+2/+1) at 0.27 eV; (+1/0) at 0.77 eV.", "At a charge of +2, it has 10 Si at 2.45 to 2.79 Å. At a charge of +1, with one unpaired electron, it has 10 Si at 2.45 to 2.76 Å. At a charge of 0, it has 10 Si at 2.44 to 2.78 Å.", "The defect's own relaxation in HSE06 gained 0.00 eV at +2, 0.00 eV at +1 and 0.00 eV at 0. At a charge of 0 a carrier has a wide orbital, which in so small a cell gains up to 0.12 eV too much by exchange with itself, so it may be bound that much less.", "The following capture's numbers are only for information, and aren't settled, since a carrier has a wide orbital, which so small a cell confines. At a charge of 0 the defect can capture a hole from the valence-band top, which frees 0.72 eV. The atoms then move, by 0.7 amu^½ Å in mass-weighted distance, and give 0.04 eV to phonons, so the emission peaks at 0.68 eV. They relax too little within the cell for the phonons' energy to be told from noise, but by a classical estimate the band is 0.11 eV wide at half its height at 300 K. As it came, that energy is 42 meV, for a Huang–Rhys factor of 1.0, which is only for information. The two states' parabolas cross 2.8 eV up, which is the classical barrier to capture without light. Any error in HSE06's gap passes into these energies.", "No run was made at a negative charge, since the search stops where PBEsol shows no level of the defect's own for more electrons, so such a state isn't ruled out."], "on DD-RSH-CAM": ["Our DFT code then relaxed the perfect cell and three of the defect's structures in DD-RSH-CAM, on the same lattice. The perfect cell's atoms hardly moved. The valence-band top is the perfect cell's highest level, moved by DD-RSH-CAM's step from its k-point to the true top, and the gap of 1.1 eV is DD-RSH-CAM's by our DFT code. DD-RSH-CAM's share of exact exchange falls from 100% at short range to 8% at long range, which is the inverse of the crystal's electronic permittivity, and is half way between at 0.4 Å.", "A carrier is widely spread in the hybrid. Such an electron's level is less sure.", "At each structure's end our DFT code searched for a lower electronic state, with the net spin free. The atoms were held in that search, so it can miss a state that is lower only once they have moved. For the states that count it found none more than 0.03 eV lower.", "With r²SCAN, VASP also relaxed the states that are stable or nearly so in a larger supercell, of 128 atoms whose images lie 15.4 Å apart, and corrected them likewise. That changed their energies by −0.04 eV at +2, 0.00 eV at +1 and −0.02 eV at 0. In that cell they and the perfect crystal were last relaxed with four k-points in place of one, which by itself changed their energies by up to 0.01 eV, except that a state with a trapped or a widely spread carrier kept one, and takes that change from a state without it. DD-RSH-CAM wasn't run in that cell, and its energies at those charges are given the same changes. Any other charge takes the change of the nearest one that was repeated.", "As the Fermi level rises through the gap, the defect's charge goes from +2 to +1, then 0. (+2/+1) lies 0.32 eV above the valence-band top and 0.76 eV below the conduction-band bottom. (+1/0) lies 0.70 eV above the valence-band top and 0.39 eV below the conduction-band bottom. No negative state was found to be stable in the gap.", "Counting from the valence-band top, the study from r²SCAN's energies, in HSE06's gap of 1.1 eV, has (+2/+1) at 0.27 eV; (+1/0) at 0.77 eV. That puts (+2/+1) 0.87 eV and (+1/0) 0.37 eV below HSE06's conduction-band bottom.", "At a charge of +2, it has 10 Si at 2.46 to 2.80 Å. At a charge of +1, with one unpaired electron, it has 10 Si at 2.46 to 2.77 Å. At a charge of 0, it has 10 Si at 2.45 to 2.79 Å.", "The defect's own relaxation in DD-RSH-CAM gained 0.01 eV at +2, 0.01 eV at +1 and 0.01 eV at 0. At a charge of 0 a carrier has a wide orbital, which in so small a cell gains up to 0.16 eV too much by exchange with itself, so it may be bound that much less.", "The following capture's numbers are only for information, and aren't settled, since a carrier has a wide orbital, which so small a cell confines. At a charge of 0 the defect can capture a hole from the valence-band top, which frees 0.70 eV. The atoms then move, by 0.6 amu^½ Å in mass-weighted distance, and give 0.03 eV to phonons, so the emission peaks at 0.66 eV. They relax too little within the cell for the phonons' energy to be told from noise, but by a classical estimate the band is 0.10 eV wide at half its height at 300 K. As it came, that energy is 44 meV, for a Huang–Rhys factor of 0.8, which is only for information. The two states' parabolas cross 3.2 eV up, which is the classical barrier to capture without light. Any error in DD-RSH-CAM's gap passes into these energies.", "No run was made at a negative charge, since the search stops where PBEsol shows no level of the defect's own for more electrons, so such a state isn't ruled out."]}, "run_times": ["HSE06 single point, with a search for lower states, in our DFT code, 2 runs (54 to 55 atoms): 59 to 156 s each on 8 vCPUs (AMD EPYC, Intel Xeon).", "HSE06 relaxation, with a search for lower states, in our DFT code, 3 runs (54 to 55 atoms): 28 to 328 s each on 8 vCPUs (AMD EPYC, Intel Xeon).", "HSE06 band edges of the host in our DFT code (2 atoms): 4 s on 16 vCPUs (AMD EPYC).", "HSE06 relaxation, with a search for lower states, in our DFT code (55 atoms): 13 s on one H200.", "DD-RSH-CAM single point, with a search for lower states, in our DFT code, 2 runs (54 to 55 atoms): 73 to 85 s each on 8 vCPUs (AMD EPYC).", "DD-RSH-CAM relaxation, with a search for lower states, in our DFT code, 3 runs (54 to 55 atoms): 30 to 537 s each on 8 vCPUs (AMD EPYC, Intel Xeon).", "DD-RSH-CAM band edges of the host in our DFT code (2 atoms): 5 s on 16 vCPUs (AMD EPYC).", "DD-RSH-CAM relaxation, with a search for lower states, in our DFT code (55 atoms): 18 s on one H100.", "HSE06 single point of a reference in our DFT code (2 atoms): 15 s on 8 vCPUs (AMD EPYC).", "r²SCAN single point, with a search for lower states, in our DFT code, 4 runs (54 to 55 atoms): 37 to 111 s each on 8 vCPUs (AMD EPYC, Intel Xeon).", "r²SCAN single point of a reference in our DFT code (2 atoms): 3 s on 8 vCPUs (AMD EPYC).", "G₀W₀ of the host in our DFT code (2 atoms): 10 s on 16 vCPUs (AMD EPYC).", "G₀W₀ of a doped supercell in our DFT code (55 atoms): 38 s on 16 vCPUs (Intel Xeon)."]}